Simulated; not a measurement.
{"formula": "Ni6GeSi", "space_group": "P4/mmm", "property": "Bader charges", "method": {"name": "r²SCAN, with Bader's analysis of the density", "program": "our DFT code", "known_error": "In our tests on over 100 crystals, our DFT code's and VASP's mean charges of an element differed by 0.01 e in the median, and by about 0.3 e at most, in perchlorates, where our DFT code's match a calculation with all the electrons."}, "notes": ["A Bader charge is not an oxidation state: in a salt it's usually smaller, and in an alloy it also counts how the atoms share the space.", "Our own script averages the atoms' charges, and gives any maximum of the density on a bond between two like atoms of a non-metal or metalloid to those atoms.", "Electrons between the atoms, as in an electride, count as an atom's unless the density has a maximum there."], "structure": {"cell": {"a": 3.499, "c": 6.998}, "sites": [["Ni", "1a", 0, 0, 0], ["Ni", "1b", 0, 0, 0.5], ["Ni", "4i", 0, 0.5, 0.2567], ["Ge", "1c", 0.5, 0.5, 0], ["Si", "1d", 0.5, 0.5, 0.5]], "relaxed_in": "r²SCAN", "starting_structure": "a calculated one from the Materials Project"}, "values": {"mean_charges_e": {"Ni": -0.12, "Ge": 0.23, "Si": 0.47}, "mean_basin_volumes_Å3": {"Ni": 10.5, "Ge": 12.2, "Si": 10.7}}, "ground_state": {"method": "r²SCAN", "program": "our DFT code", "energy_above_hull_meV_per_atom": 0, "magnetic_order": "none"}, "run_times": {"this_property": ["Our DFT code, r²SCAN single point with Bader charges (8 atoms, 980 k-points): 26 s on 4 vCPUs (AMD EPYC)."]}}